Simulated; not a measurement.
{"formula": "Cs2Hg2UCl6", "space_group": "C2/m", "property": "magnetic ground state among collinear orders", "method": {"name": "r²SCAN+rVV10", "program": "dft", "known_error": "On compounds of Ce, Yb and the actinides in our tests, it told rightly whether a magnet has a net moment or is an antiferromagnet in 29 of 41, and gave moments to 30 of 43 that have no magnetic order. Its competing phases and elements may have used any of our builds. Put on one zero, their energies agreed within 0.13 meV per atom in nine of ten, but about one magnetic run in fifty ended in another state."}, "notes": ["The moments are spins alone, and a site's is that within a sphere whose radius is about 0.4 of its atom's shortest bond.", "The values with spin–orbit coupling rest on a further run, with no atom moved and the spins started along c. All the others leave it out. A small change in an actinide's spin doesn't show that the coupling matters little.", "A partly filled 5f shell has several states in r²SCAN, and a calculation can end in one that is up to 0.1 eV per atom above the lowest, with another gap and another ranking of the magnetic orders.", "The moments on uranium are the spins alone, without the orbital moment, which opposes the spin and is usually as large or larger. The real moments on uranium, and their order, may be quite different, or they may vanish.", "r²SCAN puts the filled 5f levels of uranium too high and the empty ones too low, so the real gap may be much wider than r²SCAN's, as it was by 1.5 to 2 eV in our tests of three dioxides.", "With spin–orbit coupling a gap in r²SCAN+rVV10 is usually too narrow, so it needn't be nearer the real one than the gap without."], "caution": "Some of these results are doubtful; see the notes after them.", "structure": {"cell": {"a": 8.57, "b": 15.717, "c": 6.543, "beta": 121.52}, "sites": [["Cs", "4g", 0, 0.3328, 0], ["Hg", "4h", 0, 0.1975, 0.5], ["U", "2a", 0, 0, 0], ["Cl", "4i", 0.19, 0, 0.7845], ["Cl", "8j", 0.2329, 0.1199, 0.2655]], "relaxed_in": "r²SCAN+rVV10", "starting_structure": "a calculated one from the Alexandria database"}, "values": {"magnetic_order": "ferromagnetic", "kind_of_order_is_decided_in_this_method": false, "net_moment_μB_per_formula_unit": 2.0, "magnetisation_T": 0.062, "site_moments_μB": {"U": 1.89}, "with_spin_orbit": {"sizes_of_spin_moments_μB": {"U": 1.76}, "net_spin_moment_μB_per_formula_unit": 1.88}, "without_it_on_the_same_k_points": {"sizes_of_spin_moments_μB": {"U": 1.89}, "net_spin_moment_μB_per_formula_unit": 2.0}, "list_of_orders": [{"order": "parallel spins", "energy_meV_per_magnetic_atom": 0}, {"order": "spins opposed in none of the U–U pairs at 6.54 Å, none at 7.59 Å and all at 8.95 Å", "energy_meV_per_magnetic_atom": 0.0}, {"order": "spins opposed in none of the U–U pairs at 6.54 Å, all at 7.59 Å and half at 8.95 Å", "energy_meV_per_magnetic_atom": 0.0}, {"order": "spins opposed in all of the U–U pairs at 6.54 Å, all at 7.59 Å and all at 8.95 Å", "energy_meV_per_magnetic_atom": 0.1}]}, "ground_state": {"method": "r²SCAN+rVV10", "program": "dft", "energy_above_hull_meV_per_atom": 137}, "notes_on_the_results": {"notes": ["By their coarse meshes of k-points, the list's energies can be several meV off.", "The lowest orders that were compared lie within 1 meV per magnetic atom of each other, so in this method the crystal would order only below about 10 K, if at all, unless other pairs of spins couple more strongly.", "The crystal's relaxation moved far from the starting structure.", "The crystal's strongest bonds, judged by their lengths, formed layers before its relaxation, and now form a three-dimensional network.", "The magnetic order is undecided, since the lowest states are too close to rank with confidence. One of them has opposed spins and no net moment, and the values are for another.", "This is the lowest state found from 11 collinear starts. The list's distances and energies, per U, are from rougher runs with fewer k-points, on the structure relaxed from parallel spins. With the full k-points, and relaxed only where that promised a gain, the best other state lies within 0.1 meV per U of it. The list leaves out further states, from +0.1 up.", "A run with spin–orbit coupling can settle in several states, so it was started both afresh and from the saved density of a run without the coupling. The start from the density gives the values with the coupling, since it ended 41 meV per uranium atom below the fresh start, which had a gap of 0.90 eV. These starts can't rule out a still lower state. Each run that read the density was on the DFT code, and its time includes a repeat of the run that saved it."]}}